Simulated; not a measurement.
{"formula": "Ba(SCN)Cl", "space_group": "P2_1/m", "property": "Seebeck coefficient against doping and temperature", "of": {"carriers": "electrons"}, "method": {"name": "Boltzmann equation at a constant relaxation time, on HSE06's bands with spin–orbit coupling, as our own script fitted them to its levels and r²SCAN's", "program": "The DFT code and BoltzTraP2 26.3.1", "known_error": "In our only tests with gaps over 1 eV in r²SCAN, on three oxides and TiCoSb, whose gaps reach 2.2 eV, it fell short of all 14 measured coefficients, typically by a third. Our checks add no k-points between the lines that a note describes, so a value can occasionally be off by several times what they show, above all where many bands cross near an edge, as in a supercell."}, "notes": ["Each mass is that of one parabolic band with as many electrons and the same conductivity or Seebeck coefficient.", "The values without an axis are for grains of all orientations side by side. In so low a symmetry the axes are the conductivity's principal ones, which are found anew at each doping and temperature.", "While one sign of carrier conducts, the coefficient depends on how the relaxation time changes with energy, and not on its length. The second set of values has scattering in proportion to the density of states, which in doped crystals missed measurements by more, nearly always falling short, and sometimes had the wrong sign.", "Doping only moves the Fermi level in the static crystal's bands, which is crude at 10²¹ per cm³. Phonon drag and polarons are left out, and whether the crystal can be so doped or so heated isn't calculated.", "The remaining notes are on the crystal's structure and ground state.", "The gap in r²SCAN is typically 20 to 30% too narrow, by our tests."], "caution": "Some of these results are doubtful; see the notes after them.", "values": {"net_doping_per_cm3": [1e+18, 1e+19, 1e+20, 1e+21], "seebeck_coefficient_microvolt_per_K": {"300 K": [-602, -404, -218, -80], "600 K": [-708, -509, -314, -138], "900 K": [-762, -564, -366, -178]}, "seebeck_coefficient_with_scattering_by_density_of_states_microvolt_per_K": {"300 K": [-527, -330, -144, -18], "600 K": [-628, -430, -236, -69], "900 K": [-691, -493, -296, -115]}, "seebeck_coefficient_by_axis_microvolt_per_K": {"best conducting": {"300 K": [-611, -414, -228, -82], "600 K": [-714, -515, -320, -139], "900 K": [-766, -568, -371, -182]}, "second": {"300 K": [-597, -400, -213, -83], "600 K": [-707, -509, -314, -141], "900 K": [-762, -564, -366, -178]}, "third": {"300 K": [-583, -386, -199, -62], "600 K": [-685, -487, -292, -120], "900 K": [-742, -544, -347, -162]}}, "conductivity_over_relaxation_time_1e18_per_ohm_m_s": {"300 K": [0.021, 0.21, 2.1, 15], "600 K": [0.015, 0.15, 1.5, 12], "900 K": [0.012, 0.12, 1.1, 9.8]}, "conductivity_over_relaxation_time_by_axis_1e18_per_ohm_m_s": {"best conducting": {"300 K": [0.031, 0.31, 3.1, 25], "600 K": [0.024, 0.24, 2.4, 20], "900 K": [0.018, 0.18, 1.8, 16]}, "second": {"300 K": [0.023, 0.22, 2.1, 15], "600 K": [0.016, 0.16, 1.5, 12], "900 K": [0.012, 0.12, 1.2, 10]}, "third": {"300 K": [0.011, 0.1, 0.97, 5.6], "600 K": [0.0064, 0.064, 0.61, 4.3], "900 K": [0.0043, 0.043, 0.42, 3.4]}}, "fermi_level_above_the_conduction_band_bottom_eV": {"300 K": [-0.11, -0.05, 0.01, 0.12], "600 K": [-0.3, -0.18, -0.06, 0.09], "900 K": [-0.51, -0.33, -0.15, 0.04]}, "conductivity_mass_in_electron_masses": {"300 K": [1.3, 1.3, 1.4, 1.9], "600 K": [1.8, 1.8, 1.9, 2.3], "900 K": [2.4, 2.4, 2.5, 2.9]}, "seebeck_mass_in_electron_masses": {"300 K": [2.3, 2.3, 2.4, 2.8], "600 K": [2.6, 2.6, 2.6, 2.7], "900 K": [2.7, 2.7, 2.7, 2.6]}, "highest_power_factor_over_relaxation_time_1e10_W_per_m_K2_s": {"300 K": 12, "600 K": 24, "900 K": 31}, "doping_at_that_power_factor_per_cm3": {"300 K": 4e+20, "600 K": 6e+20, "900 K": 1e+21}, "seebeck_coefficient_at_that_power_factor_microvolt_per_K": {"300 K": -135, "600 K": -170, "900 K": -178}, "gap_of_these_bands_eV": 5.24}, "structure": {"cell": {"a": 5.885, "b": 4.647, "c": 8.723, "beta": 99.24}, "sites": [["Ba", "2e", 0.2101, 0.25, 0.3007], ["C", "2e", 0.3965, 0.25, 0.8461], ["N", "2e", 0.5806, 0.25, 0.8102], ["S", "2e", 0.1413, 0.25, 0.8959], ["Cl", "2e", 0.7472, 0.25, 0.4494]], "relaxed_in": "r²SCAN", "starting_structure": "a measured one from the Crystallography Open Database"}, "ground_state": {"method": "r²SCAN", "program": "dft", "energy_above_hull_meV_per_atom": 80, "magnetic_order": "none"}, "notes_on_the_results": {"notes": ["The bands are r²SCAN's, corrected by a fit to HSE06's own levels at 59 k-points. Near the edges the fit misses a point that is left out of it by about 3 meV, on average.", "The bands have a gap of 5.24 eV, against a gap of 4.49 eV in r²SCAN with spin–orbit coupling.", "Within 0.3 eV of their bottom, the conduction bands have minima at a point near k = (0, 0.24, 0) (2 valleys), at the zone-boundary point k = (0.5, 0, 0) (one valley, 0.13 eV higher) and at a point near k = (0.14, 0, 0.44) (2 valleys, 0.23 eV higher). Here k is in the reciprocal axes of the conventional cell. Valleys with a barrier of under 15 meV between them count as one. Where two bands cross, the interpolation can make the crossing look like a valley.", "The sums count the calculated bands' states within 1.2 eV of the band edges, with BoltzTraP2's limit on the Fermi function's argument (fd._FD_XMAX) set to 60. For the second set, our script finds the mean squared velocity at each energy in bins of 0.005 meV, on up to eight randomly shifted k-meshes.", "BoltzTraP2 interpolated the bands from 2,426 k-points that symmetry leaves distinct, and misses further points near the edges by about 1 meV. The crystal's lattice planes lie up to 8.6 Å apart, so each k-point near a band edge was put on a line of 16 across the zone, at right angles to those planes. As a check, the sums were repeated with lines of half as many, and with a Fourier series that is smoother from one line to the next, each time with other random shifts. That changes the given tables of Seebeck coefficients and conductivities by 1% or less, with a coefficient's size taken as at least 86 μV/K and at most 500.", "The highest power factor is sought among the dopings of 10¹⁷ to 10²¹ per cm³ that give the coefficient the carriers' own sign, and leave the Fermi level within 0.5 eV of the gap. At 900 K it is still rising at one of those limits."]}, "run_times": {"this_property": ["r²SCAN+SOC single point with band energies, 5 runs (10 atoms, 36 k-points): from 7 s (bands at 11 k-points) to 46 s (bands at 120 k-points) on 16 vCPUs (Intel Xeon), summing to 1.9 min.", "Gaussian-process model of a hybrid's correction to the bands, 3 runs: 1 to 2 s each on 4 vCPUs (AMD EPYC), summing to 4 s.", "HSE06+SOC single point with band energies, 2 runs (10 atoms, 24 k-points, light settings): 2.2 min (bands at 28 k-points) and 2.4 min (bands at 20 k-points) on 16 vCPUs (Intel Xeon).", "r²SCAN+SOC single point with band energies, 12 runs (10 atoms, 36 k-points): from 21 s to 5.3 min (both of those: bands at 181 k-points) on 16 vCPUs (Intel Xeon), summing to 15 min.", "BoltzTraP2, band interpolation and Boltzmann transport, 3 runs (10 atoms, 10 bands): from 27 s (1,218 irreducible k-points) to 52 s (2,426 irreducible k-points) on 4 vCPUs (Intel Xeon), summing to 2.1 min.", "BoltzTraP2, band interpolation and search for valleys (10 atoms, 10 bands, 254 irreducible k-points): 2 s on 4 vCPUs (Intel Xeon).", "Together these used 6.0 vCPU-hours."]}}